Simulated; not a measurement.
{"formula": "C19H13BF2N2O2", "space_group": "Cc", "property": "relaxed structure and formation energy", "method": {"name": "r²SCAN+rVV10", "program": "dft", "known_error": "On molecular and organic crystals with hydrogen in our tests, none with a Hubbard U, it put 14 formation energies 0.1 eV per atom below their measured enthalpies, and made volumes 5% too small, on average. Its competing phases and elements may have used any of our builds. Put on one zero, their energies agreed within 0.13 meV per atom in nine of ten, but about one magnetic run in fifty ended in another state."}, "notes": ["The hull is built from a list of measured and predicted phases of these elements, in the same method. Most of those were relaxed by a learned potential and then loosely by DFT, which in a few left the potential's cell as it was.", "The formation energy leaves out zero-point energy, which matters with so much hydrogen.", "The cohesive energy is relative to free atoms, and not to free molecules.", "An organic compound can lie far above the hull and still keep, since its bonds change only over high barriers.", "The groups are judged by their atoms' distances, and leave out bonds to metals.", "A label such as C1 counts that element's sites, in the structure's order.", "The formation energy is relative to graphite, H₂ molecules, α-rhombohedral B, O₂ molecules, N₂ molecules and F₂ molecules.", "Our list of phases has no other structure of this formula, so none was compared."], "caution": "Some of these results are doubtful; see the notes after them.", "structure": {"cell": {"a": 12.396, "b": 16.117, "c": 7.674, "beta": 99.44}, "sites": [["C", "4a", 0, 0.0029, 0], ["C", "4a", 0.0111, 0.1443, 0.4676], ["C", "4a", 0.0113, 0.4891, 0.8647], ["C", "4a", 0.0222, 0.3806, 0.254], ["C", "4a", 0.0772, 0.4571, 0.2871], ["C", "4a", 0.1031, 0.0118, 0.9498], ["C", "4a", 0.113, 0.1377, 0.4168], ["C", "4a", 0.1477, 0.0924, 0.9178], ["C", "4a", 0.1607, 0.0599, 0.4135], ["C", "4a", 0.1737, 0.3304, 0.6531], ["C", "4a", 0.2574, 0.0947, 0.9026], ["C", "4a", 0.2621, 0.3378, 0.5617], ["C", "4a", 0.2868, 0.2274, 0.7422], ["C", "4a", 0.3204, 0.0159, 0.9493], ["C", "4a", 0.3202, 0.1509, 0.82], ["C", "4a", 0.3339, 0.2735, 0.6183], ["C", "4a", 0.3458, 0.4156, 0.0749], ["C", "4a", 0.4221, 0.1104, 0.8102], ["C", "4a", 0.4536, 0.4254, 0.0129], ["H", "4a", 0.0229, 0.4254, 0.9064], ["H", "4a", 0.0532, 0.3264, 0.1968], ["H", "4a", 0.1019, 0.3688, 0.6466], ["H", "4a", 0.1565, 0.4725, 0.2558], ["H", "4a", 0.1576, 0.1918, 0.3842], ["H", "4a", 0.2704, 0.384, 0.4632], ["H", "4a", 0.2802, 0.4022, 0.9645], ["H", "4a", 0.3245, 0.4722, 0.1398], ["H", "4a", 0.3385, 0.0044, 0.0915], ["H", "4a", 0.3477, 0.3638, 0.167], ["H", "4a", 0.4082, 0.2581, 0.5693], ["H", "4a", 0.4582, 0.4415, 0.5325], ["H", "4a", 0.476, 0.2946, 0.9774], ["B", "4a", 0.1164, 0.2428, 0.9024], ["O", "4a", 0.08, 0.1548, 0.8939], ["O", "4a", 0.263, 0.055, 0.3688], ["N", "4a", 0.188, 0.2641, 0.7612], ["N", "4a", 0.4184, 0.0309, 0.8781], ["F", "4a", 0.0219, 0.2901, 0.8694], ["F", "4a", 0.1751, 0.258, 0.0698]], "relaxed_in": "r²SCAN+rVV10", "before_relaxation": {"source": "a measured one from the Crystallography Open Database", "space_group": "Cc", "cell": {"a": 12.435, "b": 16.419, "c": 7.845, "beta": 99.37}, "sites": [["C", "4a", 0, 0.005, 0], ["C", "4a", 0.0104, 0.139, 0.4684], ["C", "4a", 0.0105, 0.4902, 0.8665], ["C", "4a", 0.0204, 0.3829, 0.2564], ["C", "4a", 0.0747, 0.4578, 0.2905], ["C", "4a", 0.103, 0.0136, 0.9513], ["C", "4a", 0.1123, 0.1331, 0.42], ["C", "4a", 0.1483, 0.093, 0.92], ["C", "4a", 0.1594, 0.0571, 0.4157], ["C", "4a", 0.1746, 0.3254, 0.6574], ["C", "4a", 0.2572, 0.0948, 0.9048], ["C", "4a", 0.2613, 0.3314, 0.5658], ["C", "4a", 0.2864, 0.224, 0.745], ["C", "4a", 0.3195, 0.0165, 0.9496], ["C", "4a", 0.319, 0.1494, 0.8212], ["C", "4a", 0.3315, 0.2687, 0.6216], ["C", "4a", 0.3449, 0.4199, 0.074], ["C", "4a", 0.4211, 0.1087, 0.8103], ["C", "4a", 0.4533, 0.429, 0.012], ["H", "4a", 0.0281, 0.4361, 0.9044], ["H", "4a", 0.047, 0.3359, 0.2063], ["H", "4a", 0.1142, 0.3616, 0.6453], ["H", "4a", 0.1449, 0.4703, 0.2647], ["H", "4a", 0.1491, 0.1805, 0.3904], ["H", "4a", 0.2701, 0.3712, 0.4811], ["H", "4a", 0.2885, 0.4054, 0.9763], ["H", "4a", 0.3256, 0.4714, 0.1244], ["H", "4a", 0.3371, 0.009, 0.0776], ["H", "4a", 0.3503, 0.3768, 0.1616], ["H", "4a", 0.3987, 0.2577, 0.5834], ["H", "4a", 0.4614, 0.4477, 0.5254], ["H", "4a", 0.4781, 0.3088, 0.972], ["B", "4a", 0.117, 0.2412, 0.9049], ["O", "4a", 0.081, 0.1547, 0.8955], ["O", "4a", 0.2614, 0.0522, 0.3696], ["N", "4a", 0.1882, 0.2614, 0.765], ["N", "4a", 0.4166, 0.0311, 0.8773], ["F", "4a", 0.0236, 0.2878, 0.8718], ["F", "4a", 0.1751, 0.2564, 0.067]]}}, "values": {"formation_energy_eV_per_atom": -0.297, "energy_above_hull_meV_per_atom": 242, "cohesive_energy_eV_per_atom": 5.43, "band_gap_eV": 1.82, "gap_is_direct": false, "least_direct_gap_eV": 1.84, "density_g_per_cm3": 1.54, "volume_Å3_per_atom": 9.69, "magnetic_order": "none", "covalent_groups_of_non_metals_per_formula_unit": {"C19H13BF2N2O2": 1}, "dimensions_of_bonding": 0, "is_polar": true, "nearest_neighbours_Å": {"C–H": 1.08, "C–O": 1.3, "C–N": 1.35, "C–C": 1.38, "B–F": 1.39}, "neighbours": {"C1, C2, C4, C5, C7, C12 and C16": "1 H at 1.08 to 1.09 Å and 2 C at 1.38 to 1.41 Å (C–C–C 106 to 122°)", "C3 and C10": "1 H at 1.08 Å, 1 N at 1.35 Å and 1 C at 1.39 to 1.40 Å (N–C–C 107 to 110°)", "C6, C11, C15 and C19": "3 C at 1.38 to 1.50 Å", "C8 and C9": "1 O at 1.30 to 1.37 Å and 2 C at 1.38 to 1.45 Å", "C13 and C18": "1 N at 1.39 Å and 2 C at 1.39 to 1.43 Å", "C14": "1 H at 1.09 Å, 1 O at 1.43 Å, 1 N at 1.43 Å and 1 C at 1.50 Å", "C17": "3 H at 1.09 Å and 1 C at 1.50 Å", "H1, H2, H3, H4, H5, H6, H7, H8, H9, H10, H11, H12 and H13": "1 C at 1.08 to 1.09 Å", "B": "2 F at 1.39 Å, 1 O at 1.49 Å and 1 N at 1.55 Å", "O1": "1 C at 1.30 Å and 1 B at 1.49 Å (C–O–B 123°)", "O2": "2 C at 1.37 and 1.43 Å (111° apart)", "N1": "2 C at 1.35 and 1.39 Å (108° apart) and 1 B at 1.55 Å", "N2": "3 C (1 at 1.35, 1 at 1.39 and 1 at 1.43 Å)", "F1 and F2": "1 B at 1.39 Å"}, "lowest_mixture_of_other_formulas": [{"formula": "C", "share_of_atoms": 0.462}, {"formula": "NH4F", "space_group": "P-43m", "share_of_atoms": 0.267, "formation_energy_eV_per_atom": -0.962, "structure_is_from": "our own calculations"}, {"formula": "CH4", "space_group": "I-43m", "share_of_atoms": 0.128, "formation_energy_eV_per_atom": -0.258, "structure_is_from": "the Materials Project"}, {"formula": "NH4B3O5", "space_group": "C2/c", "share_of_atoms": 0.067, "formation_energy_eV_per_atom": -1.793, "structure_is_from": "the Materials Project"}, {"formula": "H3BO3", "space_group": "P-1", "share_of_atoms": 0.06, "formation_energy_eV_per_atom": -1.633, "structure_is_from": "the Materials Project"}, {"formula": "NH4BF4", "space_group": "Pnma", "share_of_atoms": 0.017, "formation_energy_eV_per_atom": -1.911, "structure_is_from": "the Materials Project"}], "energy_above_that_mixture_meV_per_atom": 242}, "measured": ["Measured at 150 K: a = 12.435 Å, b = 16.419 Å, c = 7.845 Å and β = 99.37° (Singh et al., Dalton transactions, 2013; COD 7022127). The relaxed volume is 4.3% smaller. In the measured cell, the relaxed fractional coordinates put every atom but H within 0.11 Å of its measured place, and every H within 0.25 Å. A measured place of H is often rough, above all where it was found with X-rays, which hardly see H and put it too near the atom that it is bonded to."], "notes_on_the_results": {"notes": ["DFT reaches this structure both by itself and after a learned potential has taken the relaxation's first steps. No distortion of lower symmetry was looked for, except any that an order of spins or orbitals brings, so the crystal may be unstable against one.", "The strongest bonds, judged by their lengths, form separate C₁₉H₁₃BO₂N₂F₂ groups, and the shortest contact between those is H–F at 2.20 Å. Between atoms other than H it is C–F at 3.21 Å.", "The NH₄F in the mixture lies 11 meV per atom below a measured form, which is in space group P6_3mc (COD 2107259).", "No moments survive from a start with parallel spins.", "The band gap is indirect, from the zone-boundary point k = (0.5, 0.5, 0) to a point near k = (0.24, 0.94, −0.45). The least direct gap lies at the zone-boundary point k = (0, 1, 0). Here k is in the reciprocal axes of the conventional cell.", "In our tests on crystals of molecules, so narrow a gap in r²SCAN+rVV10 was typically 25 to 40% narrower than HSE06's, which may itself be too narrow."]}, "run_times": {"relaxation_and_ground_state": ["The learned potential PET-MAD, first guess at the structure, which DFT may not use (78 atoms): 73 s on 4 vCPUs (AMD EPYC).", "r²SCAN+rVV10 single point, 2 runs (78 atoms, 12 k-points, spin-polarised): 16 s each on 16 vCPUs.", "r²SCAN+rVV10 relaxation, 4 runs (78 atoms): from 15 s (12 k-points, 2 steps) to 74 s (12 k-points, 16 steps) on 16 vCPUs, summing to 2.8 min.", "r²SCAN+rVV10 single point with band energies, 2 runs (78 atoms, 12 k-points): 24 s (bands at 42 k-points) and 31 s (bands at 48 k-points) on 16 vCPUs (AMD EPYC).", "Together these used 72 vCPU-minutes."]}}